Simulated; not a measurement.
{"formula": "AgInSeS", "space_group": "Cc", "property": "Bader charges", "method": {"name": "r²SCAN+rVV10, with Bader's analysis of the density", "program": "our DFT code", "known_error": "In our tests on over 100 crystals, our DFT code's and VASP's mean charges of an element differed by 0.01 e in the median, and by about 0.3 e at most, in perchlorates, where our DFT code's match a calculation with all the electrons."}, "notes": ["A Bader charge is not an oxidation state: in a salt it's usually smaller, and in an alloy it also counts how the atoms share the space.", "Our own script averages the atoms' charges, and gives any maximum of the density on a bond between two like atoms of a non-metal or metalloid to those atoms.", "The remaining notes are on the crystal's structure and ground state.", "r²SCAN+rVV10 puts Cu's and Ag's filled d levels too high, so such a compound's gap is typically 0.6 to 1.1 eV too narrow, and can close."], "values": {"mean_charges_e": {"Ag": 0.38, "In": 1.24, "Se": -0.74, "S": -0.88}, "mean_basin_volumes_Å3": {"Ag": 23.0, "In": 20.0, "Se": 32.2, "S": 27.9}}, "structure": {"cell": {"a": 8.453, "b": 8.484, "c": 7.11, "beta": 126.04}, "sites": [["Ag", "4a", 0, 0.1525, 0], ["In", "4a", 0.0106, 0.3754, 0.5038], ["Se", "4a", 0.132, 0.1186, 0.7454], ["S", "4a", 0.1327, 0.3886, 0.2607]], "relaxed_in": "r²SCAN+rVV10", "starting_structure": "a calculated one from the Open Quantum Materials Database"}, "ground_state": {"method": "r²SCAN+rVV10", "program": "our DFT code", "energy_above_hull_meV_per_atom": 5, "magnetic_order": "none"}, "run_times": {"this_property": ["Our DFT code, r²SCAN+rVV10 single point with Bader charges (8 atoms, 200 k-points): 22 s on 4 vCPUs (AMD EPYC)."]}}